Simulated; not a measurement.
{"formula": "RbHoO2", "space_group": "R-3m", "property": "shifts of the vibrations at Γ with pressure", "method": {"name": "harmonic modes at Γ, from force constants by perturbation theory in r²SCAN, in cells with 2% less and more volume, with the shape and atoms relaxed", "program": "Our DFT code, with our own scripts for the modes and their slopes", "known_error": "In our tests on 14 insulators without moments, half of 62 measured slopes, all under 10 cm⁻¹ per GPa, were met within 0.4, and nine in ten within 1.1."}, "notes": ["A Grüneisen parameter is −d ln ν/d ln V, and a slope is that times the frequency over the bulk modulus, both at zero pressure and 0 K.", "In our tests, two codes' Grüneisen parameters differed by up to 0.15 for lines above 170 cm⁻¹, and mostly by up to 0.4 for those from 90 to 150, and none under 90 was compared. For a line near 90 cm⁻¹ that pressure softens fast, they were −5.9 and −4.4.", "Polar modes are taken at their transverse frequencies.", "Our tests of these vibrations against measurement had no crystal with a partly filled 4f shell in the core.", "The remaining notes are on the crystal's structure and ground state.", "Ho is calculated as trivalent, with its 4f electrons held in the core, so their moment and levels are left out. Its PAW file is pslibrary's, regenerated with an added f projector that was set by agreement with VASP.", "The gap in r²SCAN is usually too narrow, but the 4f levels that are left out, above all Pr's and Tb's, can really lie inside a wide gap, and make the real one narrower still."], "structure": {"cell": {"a": 3.456, "c": 19.498}, "sites": [["Rb", "3a", 0, 0, 0], ["Ho", "3b", 0, 0, 0.5], ["O", "6c", 0, 0, 0.225]], "relaxed_in": "r²SCAN", "starting_structure": "a measured one from the Crystallography Open Database"}, "values": {"highest_mode_slope_cm-1_per_GPa": 5.2, "highest_mode_gruneisen_parameter": 0.96, "least_gruneisen_parameter_of_modes_from_50_cm-1": 0.92, "modes": [{"frequency_cm-1": 70, "symmetry": "Eu", "allowed_in": "infrared", "gruneisen_parameter": 2.6, "slope_cm-1_per_GPa": 2.0, "kinetic_energy_and_motion": "Rb 69%, Ho 29%"}, {"frequency_cm-1": 147, "symmetry": "A2u", "allowed_in": "infrared", "gruneisen_parameter": 3.3, "slope_cm-1_per_GPa": 5.3, "kinetic_energy_and_motion": "Rb 69%, Ho 20%"}, {"frequency_cm-1": 237, "symmetry": "Eu", "allowed_in": "infrared", "gruneisen_parameter": 2.35, "slope_cm-1_per_GPa": 6.1, "kinetic_energy_and_motion": "O 87%; stretches Ho–O"}, {"frequency_cm-1": 338, "symmetry": "A2u", "allowed_in": "infrared", "gruneisen_parameter": 0.92, "slope_cm-1_per_GPa": 3.4, "kinetic_energy_and_motion": "O 78%, Ho 21%"}, {"frequency_cm-1": 367, "symmetry": "Eg", "allowed_in": "Raman", "gruneisen_parameter": 1.24, "slope_cm-1_per_GPa": 5.0, "kinetic_energy_and_motion": "O 100%; stretches Ho–O"}, {"frequency_cm-1": 487, "symmetry": "A1g", "allowed_in": "Raman", "gruneisen_parameter": 0.96, "slope_cm-1_per_GPa": 5.2, "kinetic_energy_and_motion": "O 100%"}], "bulk_modulus_GPa": 90, "percent_change_of_axes_for_1_percent_of_volume": {"a": 0.29, "c": 0.42}}, "ground_state": {"method": "r²SCAN", "program": "our DFT code", "energy_above_hull_meV_per_atom": 0, "magnetic_order_without_4f_moments": "none"}, "notes_on_the_results": {"notes": ["A separate calculation of its harmonic spectrum, by frozen waves, found no imaginary mode at its own wavevectors."]}, "run_times": {"this_property": ["Our DFT code, r²SCAN relaxation in a fixed cell, 5 runs (4 atoms, 578 k-points): from 8 s (1 step) to 14 s (3 steps) on 4 vCPUs (AMD EPYC), summing to 55 s.", "Our DFT code, r²SCAN DFPT Γ-point phonons with their ground state, 3 runs (4 atoms, 196 k-points): 27 to 29 s each on 4 vCPUs (Intel Xeon), summing to 84 s.", "Together these used 9.3 vCPU-minutes."]}}